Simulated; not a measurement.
{"formula": "C5H6ClN3O", "space_group": "P2_1/c", "property": "band gap", "method": {"name": "HSE06, without phonons or spin–orbit coupling, but for the values that name the coupling", "program": "dft", "known_error": "In our tests on crystals of molecules or rare-gas atoms, HSE06's gap was 2 to 4.6 eV narrower than our G₀W₀'s and 3.8 narrower than one measured band gap, though 0.3 above one edge of absorption."}, "notes": ["Coordinates of k are in the reciprocal axes of the conventional cell."], "structure": {"cell": {"a": 3.671, "b": 16.395, "c": 10.658, "beta": 95.04}, "sites": [["C", "4e", 0.0416, 0.1092, 0.2392], ["C", "4e", 0.1588, 0.1863, 0.2741], ["C", "4e", 0.1772, 0.1258, 0.0382], ["C", "4e", 0.2945, 0.2303, 0.1754], ["C", "4e", 0.4331, 0.6486, 0.8954], ["H", "4e", 0.1071, 0.0368, 0.9042], ["H", "4e", 0.158, 0.2113, 0.3679], ["H", "4e", 0.2536, 0.6861, 0.9473], ["H", "4e", 0.2941, 0.1299, 0.8564], ["H", "4e", 0.2853, 0.5982, 0.8483], ["H", "4e", 0.3441, 0.1255, 0.5398], ["O", "4e", 0.4237, 0.1949, 0.7037], ["N", "4e", 0.0461, 0.0769, 0.1262], ["N", "4e", 0.1823, 0.0959, 0.9221], ["N", "4e", 0.3021, 0.2026, 0.0596], ["Cl", "4e", 0.1235, 0.5454, 0.1473]], "relaxed_in": "r²SCAN+rVV10", "starting_structure": "a measured one from the Crystallography Open Database"}, "values": {"band_gap_eV": 4.43, "gap_type": "indirect, but nearly direct", "valence_top_at": "Γ", "conduction_bottom_at": "zone-boundary point k = (0, 0.5, 0.5)", "least_direct_gap_eV": 4.45, "least_direct_gap_at": "zone-boundary point k = (0, 0.5, 0.5)", "band_gap_with_spin_orbit_eV": 4.43}, "ground_state": {"method": "r²SCAN+rVV10", "program": "dft", "energy_above_hull_meV_per_atom": 252, "band_gap_eV": 3.61, "magnetic_order": "none"}, "notes_on_the_results": {"notes": ["Spin–orbit coupling doesn't change the gap in r²SCAN on this structure, and so is taken not to change HSE06's."]}, "run_times": {"this_property": ["HSE06 single point with band energies (64 atoms, 10 k-points, bands at 6 k-points): 37 s on 16 vCPUs (Intel Xeon).", "r²SCAN single point, 2 runs (64 atoms): 13 s (16 k-points) and 69 s (72 k-points) on 16 vCPUs (Intel Xeon).", "r²SCAN single point with band energies, 2 runs (64 atoms, 16 k-points): 26 s (bands at 47 k-points) and 39 s (bands at 12 k-points) on 16 vCPUs (Intel Xeon).", "r²SCAN+SOC single point with band energies (64 atoms, 16 k-points, with a search for the band edges over many further k-points): 36 s on 16 vCPUs (Intel Xeon).", "Together these used 59 vCPU-minutes.", "Of these, the runs added for a study of the band edges with spin–orbit coupling (methods run: r²SCAN, r²SCAN+SOC) used 49 vCPU-minutes.", "A calculation may also rest on runs that weren't added for it."]}}